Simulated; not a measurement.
{"formula": "AlSb", "space_group": "F-43m", "property": "point defect", "of": {"defect": "Te on Sb's site"}, "method": {"name": "HSE06 supercell at one k-point, with the atoms relaxed from where r²SCAN+rVV10 left them after a search in PBEsol, and corrected for its size, with r²SCAN+rVV10's changes of energy in a larger supercell of 128 atoms", "program": "VASP 6.6.1, with our DFT code for the band gap and the permittivities, and pydefect 0.10.1 for the correction", "known_error": "Twenty donors' levels were 0.13 eV from measured ones on average, but the eight deeper than 0.1 eV were 0.3 off and the worst 1.2; those tests had no larger supercell and no relaxation in the hybrid."}, "notes": ["Charges from +1 to −1 were calculated, in a supercell of 54 atoms whose images lie 13.1 Å apart. There, at one mean-value k-point, away from Γ, VASP relaxed nine defect structures with PBEsol, and then, with r²SCAN+rVV10, the best at each charge that the defect held. A relaxation stops, often at its first step in the second functional, once it is predicted to gain under 4 meV more in the first or 8 meV in the second, and that gain is counted. One that runs out of steps may have up to 50 meV left. The size correction (after Kumagai and Oba) uses a static permittivity of 11.4.", "A DX centre isn't ruled out, since the search has missed that deep state of charge −1 in other such donors. Only the nearest neighbours are listed, so longer bonds may be left out.", "A shallow level's depth isn't the hybrid's own, since the model takes its mass and permittivity from the study in r²SCAN.", "The remaining notes are on the crystal's structure and ground state.", "The gap in r²SCAN+rVV10 is typically 20 to 30% too narrow, by our tests.", "With spin–orbit coupling a gap in r²SCAN+rVV10 is usually too narrow, so it needn't be nearer the real one than the gap without."], "values": {"host_band_gap_eV": 1.76, "stable_charges": [1, 0], "further_charges_may_be_stable": true, "transition_levels": [{"charges": "+1/0", "above_valence_band_eV": 1.73, "below_conduction_band_eV": 0.04, "kind": "shallow donor"}]}, "measured": ["Measured on AlSb (F-43m): defect level below the conduction band 0.068 eV (for Te, donor).", "Measured on AlSb (zinc-blende, F-43m): defect level below the conduction band 78 meV (for Te, donor).", "Measured on AlSb (zincblende, F-43m): defect level below the conduction band 0.07 eV (for Te, donor)."], "structure": {"cell": {"a": 6.158}, "sites": [["Al", "4a", 0, 0, 0], ["Sb", "4c", 0.25, 0.25, 0.25]], "relaxed_in": "r²SCAN+rVV10", "starting_structure": "a measured one from the Crystallography Open Database"}, "ground_state": {"method": "r²SCAN+rVV10", "program": "our DFT code", "energy_above_hull_meV_per_atom": 0, "magnetic_order": "none"}, "notes_on_the_results": {"notes": ["VASP then relaxed the perfect cell and three of the defect's structures in HSE06, on the same lattice but without dispersion forces. The perfect cell's atoms hardly moved. The valence-band top is the perfect cell's highest level, moved by r²SCAN's step from its k-point to the true top, and the gap of 1.8 eV is HSE06's by our DFT code. These values leave out spin–orbit coupling, which narrows the ground state's gap by 0.21 eV.", "With r²SCAN+rVV10, VASP also relaxed the states that are stable or nearly so in a larger supercell, of 128 atoms whose images lie 17.4 Å apart, and corrected them likewise. That changed their energies by 0.00 eV at +1, −0.04 eV at 0 and +0.02 eV at −1. HSE06 wasn't run in that cell, and its energies at those charges are given the same changes.", "As the Fermi level rises through the gap, the defect's charge goes from +1 to 0. (+1/0) is shallow: no deeper state of its electron was found, and a hydrogen-like model with a calculated band mass of 0.33 free-electron masses binds it by roughly 0.035 eV. No negative state was found to be stable in the gap (though the crossing (+1/−1) lies only 0.01 eV inside the conduction band).", "Counting from the valence-band top, the study from r²SCAN+rVV10's energies, in the same gap, has (+1/−1) at 1.64 eV.", "At a charge of +1, it has 4 Al at 2.76 Å, where Sb had 4 Al at 2.67 Å.", "At a charge of −1 it can rearrange, but the best such structure that was found misses being stable by 0.05 eV where it comes nearest: it has 3 Al at 2.70 Å, where Sb had 4 Al at 2.67 Å, and one Al atom has moved 1.8 Å away from the defect's site.", "The defect's own relaxation in HSE06 gained 0.00 eV at +1, 0.01 eV at 0 and 0.02 eV at −1."]}, "run_times": {"this_property": ["Our DFT code, r²SCAN single point, 2 runs (2 atoms): 2 s (6×6×6 k-mesh) and 2 s (9×9×9 k-mesh) on 4 vCPUs (AMD EPYC).", "Our DFT code, r²SCAN single point with band energies, 3 runs (2 atoms): from 2 s (6×6×6 k-mesh, bands at 46 k-points) to 3 s (6×6×6 k-mesh, bands at 19 k-points) on 4 vCPUs (AMD EPYC), summing to 7 s.", "Our DFT code, HSE06 single point with band energies (2 atoms, 6×6×6 k-mesh, bands at 3 k-points): 6 s on 16 vCPUs (AMD EPYC).", "Our DFT code, r²SCAN DFPT Γ-point phonons, permittivity and Born charges with their ground state (2 atoms, 6×6×6 k-mesh, 11×11×11 k-mesh for the density and further k-points of its own for the field's response): 11 s on 4 vCPUs (AMD EPYC).", "pydefect, finite-size charge corrections, 12 runs: 2 to 3 s each on 4 vCPUs, summing to 29 s.", "Its runs, timed or not, include those on the perfect crystal, and the semilocal search for the defect's structures."]}}